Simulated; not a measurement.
{"formula": "MnSb2N4H8S4", "space_group": "C2/c", "property": "electric field gradients and quadrupole couplings", "method": {"name": "r²SCAN+rVV10", "program": "dft", "known_error": "In our tests on 74 crystals, none a known magnet or with a U, 83 quadrupole couplings lay typically 10% from the measured ones, but small ones can be far off, and in four salts with nearly degenerate d orbitals Fe's Mössbauer splittings were mostly 1.6 to 3 times too large."}, "notes": ["The gradients are for atoms at rest. Vzz is the tensor's principal value of largest size. A coupling is the size of eQVzz/h, for the isotope's tabulated quadrupole moment Q (Stone, IAEA, INDC(NDS)-0833, 2021). A site's number counts its element's sites in the structure's order.", "Spin–orbit coupling is left out, which can move the gradients at and beside Sb. In our tests it moved some heavy elements' by next to nothing, and Bi's in Bi₂Se₃ by over half.", "The gradients are those of the magnetic state, whose order, uneven filling of the orbitals or slight distortion can give a site a gradient or an asymmetry that the structure's symmetry forbids. Where it makes a site's atoms differ, the largest is given. An NQR line leaves out the hyperfine field of that order, which would split it.", "Our tests had no ²H, and no ¹⁴N in a molecule. Where water or a CH₃, NH₃ or NH₄ group turns, a measured coupling is an average, and can be far smaller.", "The remaining notes are on the crystal's structure and ground state.", "Without a U, the gap in r²SCAN+rVV10 of a compound with moments on an open d shell can be several times too narrow.", "r²SCAN+rVV10 can choose the wrong magnetic order, or give one to a crystal that really has none."], "caution": "Some of these results are doubtful; see the notes after them.", "structure": {"cell": {"a": 19.521, "b": 4.354, "c": 11.715, "beta": 92.6}, "sites": [["Mn", "4a", 0, 0, 0], ["Sb", "8f", 0.1973, 0.1344, 0.1397], ["N", "8f", 0.0352, 0.3629, 0.3789], ["N", "8f", 0.0682, 0.3669, 0.9269], ["H", "8f", -0.009, 0.4367, 0.3377], ["H", "8f", 0.0658, 0.2674, 0.3195], ["H", "8f", 0.0975, 0.2732, 0.8653], ["H", "8f", 0.1008, 0.4482, 0.9906], ["S", "8f", 0.0947, 0.1707, 0.6538], ["S", "8f", 0.2055, 0.2512, 0.3458]], "relaxed_in": "r²SCAN+rVV10", "starting_structure": "a measured one from the Crystallography Open Database"}, "values": {"sites": {"Mn": {"Vzz_1e21_V_per_m2": 3.61, "asymmetry": 0.58, "isotope": "55Mn", "quadrupole_coupling_size_MHz": 28.8, "highest_NQR_line_MHz": 8.17}, "Sb": {"Vzz_1e21_V_per_m2": -25.8, "asymmetry": 0.47, "Vzz_axis": "at 52° to its shortest bond (to S)", "isotope": "121Sb", "quadrupole_coupling_size_MHz": 339, "highest_NQR_line_MHz": 97.9}, "N1": {"Vzz_1e21_V_per_m2": -9.45, "asymmetry": 0.85, "isotope": "14N", "quadrupole_coupling_size_MHz": 4.67, "highest_NQR_line_MHz": 4.5}, "N2": {"Vzz_1e21_V_per_m2": -9.3, "asymmetry": 0.96, "isotope": "14N", "quadrupole_coupling_size_MHz": 4.6, "highest_NQR_line_MHz": 4.55}, "H1": {"Vzz_1e21_V_per_m2": 3.29, "asymmetry": 0.15, "isotope": "2H", "quadrupole_coupling_size_MHz": 0.227, "highest_NQR_line_MHz": 0.179}, "H2": {"Vzz_1e21_V_per_m2": 3.19, "asymmetry": 0.12, "isotope": "2H", "quadrupole_coupling_size_MHz": 0.221, "highest_NQR_line_MHz": 0.172}, "H3": {"Vzz_1e21_V_per_m2": 3.14, "asymmetry": 0.13, "isotope": "2H", "quadrupole_coupling_size_MHz": 0.217, "highest_NQR_line_MHz": 0.17}, "H4": {"Vzz_1e21_V_per_m2": 3.23, "asymmetry": 0.14, "isotope": "2H", "quadrupole_coupling_size_MHz": 0.224, "highest_NQR_line_MHz": 0.176}, "S1": {"Vzz_1e21_V_per_m2": 12.3, "asymmetry": 0.16, "isotope": "33S", "quadrupole_coupling_size_MHz": 20.6, "highest_NQR_line_MHz": 10.4}, "S2": {"Vzz_1e21_V_per_m2": -13.4, "asymmetry": 0.63, "isotope": "33S", "quadrupole_coupling_size_MHz": 22.5, "highest_NQR_line_MHz": 12.0}}}, "ground_state": {"method": "r²SCAN+rVV10", "program": "dft", "energy_above_hull_meV_per_atom": 109, "magnetic_order": "antiferromagnetic"}, "notes_on_the_results": {"notes": ["By Löwdin's projections, Sb's p orbital along the axis of Vzz holds 1.00 electrons, and the two across it 0.74 each on average. These counts move charge from anions to cations, so they compare only between sites with like neighbours, and to about 0.03 electron. In our tests such counts followed large changes of a gradient, but not always those of about 10%.", "Where the asymmetry is near 1, Vzz's sign and axis say little."]}, "run_times": {"this_property": ["r²SCAN+rVV10 single point with electric field gradients (38 atoms, 80 k-points, spin-polarised): 57 s on 16 vCPUs (AMD EPYC).", "r²SCAN+rVV10 single point (38 atoms, 80 k-points, spin-polarised): 84 s on 16 vCPUs (AMD EPYC).", "Together these used 38 vCPU-minutes."]}}